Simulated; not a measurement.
{"formula": "Zn4Al", "space_group": "I4/m", "property": "optical response and colour of a metal", "method": {"name": "r²SCAN", "program": "dft", "known_error": "In our tests on 21 metals, its reflectance near 633 nm missed the measured one by 4 percentage points in the median, but by 19 to 28 in copper, TiN and AuAl₂, and in an earlier test by 38 in VN."}, "notes": ["The spectrum is that of independent particles, without local fields or spin–orbit coupling. The free electrons' damping isn't calculated, but taken as 0.1 eV. The transitions between bands are smeared by 0.1 eV, and their lifetimes, which would smooth peaks and dips, are left out.", "A reflectance is a flat surface's at normal incidence, and the colour is that of its mirror reflection in daylight. They and ε are means over polarisations. The film is free-standing and has that mean ε, and the sunlight is AM1.5G. The sphere is far smaller than the wavelength, and a value for a range is a mean over photon energy. The dip is the lowest clear local minimum from 390 to 750 nm, and its place is only rough.", "The lowest plasmon is taken as the first energy at which ε₁ rises through zero with an ε₂ under 2, or under 5 if that zero is sharp. The strongest peak of energy loss can lie far higher. Over 8 eV ε₁ often grazes zero, so the plasmon can be many eV wide, and another zero could have counted. Its energy hasn't been tested against measurement."], "caution": "The crystal's structure or ground state is in some doubt; see the notes after the results.", "structure": {"cell": {"a": 6.157, "c": 3.895}, "sites": [["Zn", "8h", 0.199, 0.4009, 0], ["Al", "2a", 0, 0, 0]], "relaxed_in": "r²SCAN", "starting_structure": "a calculated one from the Alexandria database"}, "values": {"unscreened_plasma_energy_of_free_electrons_eV": 11.3, "least_unscreened_plasma_energy_over_polarisations_eV": 11.09, "polarisation_of_plasmon_and_onset": "none, as they are those of the mean ε", "lowest_plasmon_eV": 13.27, "interband_onset_eV": null, "reflectance_percent": {"450 nm": 75, "550 nm": 78, "633 nm": 95, "650 nm": 96}, "permittivity_at_633_nm": {"ε1": -31, "ε2": 4.4}, "dip_in_reflectance": {"wavelength_nm": 520, "reflectance_percent": 71}, "interband_ε2": {"0.5 eV": 126, "0.75 eV": 30, "1 eV": 12, "1.25 eV": 6.5, "1.5 eV": 4.1, "2 eV": 2.7, "3 eV": 14, "5 eV": 1.5}, "plasmonic_quality_−ε1/ε2_at_633_nm": 7.1, "colour_CIELAB": {"L*": 93, "a*": 10, "b*": 6, "C*": 11}, "sunlight_absorbed_by_an_opaque_piece_percent": 9, "daylight_through_a_10_nm_film_percent": 26, "width_of_hyperbolic_range_eV": 0.0, "absorption_of_a_small_sphere_in_water_um2_per_um3": {"400 to 700 nm": 7.4, "700 to 1350 nm": 0.28}, "mean_interband_ε2_from_800_to_2500_nm": 24}, "ground_state": {"method": "r²SCAN", "program": "dft", "energy_above_hull_meV_per_atom": 38, "magnetic_order": "none"}, "notes_on_the_results": {"notes": ["The free electrons' plasma energy is 11.30 eV (11.1 across c and 11.7 along c). With the transitions between bands, the lowest plasmon lies at 13.27 eV, where the mean ε₁ rises through zero and ε₂, with the free electrons' part, is 0.64.", "Up to 8 eV, the mean ε₂ of the transitions between bands has a local peak of 18 at 2.7 eV. It is already over 1 at 0.3 eV, the lowest energy that is looked at, so no onset is given. A clear window, in which it stays under 1 just above the plasmon, is looked for only where the plasmon lies under 5 eV.", "Between 0.5 and 5 eV, a small sphere of it in water absorbs with its most prominent peak at 2.33 eV, where its cross-section for each volume is 12 μm² per μm³ and ε is −13 + 12i for the polarisation that absorbs most. By 5 eV that cross-section has risen further, to 49. The sphere's plasmon needs ε₁ near −3.5 and a small ε₂.", "The remaining notes are on the crystal's structure and ground state.", "The crystal's relaxation began in space group C2/m with 5 atoms in the primitive cell, and ended within 0.03 Å of the higher symmetry of space group I4/m.", "Another structure of this formula, one from Alexandria in space group R-3m, lies 9 meV per atom below the crystal."]}, "run_times": {"this_property": ["r²SCAN single point with independent-particle optics (5 atoms, 864 k-points, 24 empty bands, k·p interpolation between the k-points): 60 min on 4 vCPUs (Intel Xeon)."]}}